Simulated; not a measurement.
{"reaction": "[VO(NH₃)(H₂O)₄]²⁺ ⇌ [VO(NH₃)(OH)(H₂O)₃]⁺ + H⁺", "what": "Loss of a proton from V(IV) with 1 × ammonia, at a net charge of +2", "ligand": {"name": "ammonia", "as_a_neutral_molecule": "NH₃", "SMILES_without_its_movable_protons,_and_with_its_donors_numbered": "[NH3:1]"}, "about": "An equilibrium in water at 25 °C and infinite dilution, of the sort that decides what wet etches, cleans and polishes dissolve and keep in solution. A complex here has one central atom, and is given in its lowest form found, with whatever number of bound waters that has. Ions and ligands are crossed to fill series, so many of these species would really precipitate, polymerise or react further, or form too slowly to be seen, and none of that is considered.", "series": ["Loss of a proton from M(IV) with 1 × ammonia, at a net charge of +2", "Loss of a proton from V(IV) with 1 × L, at a net charge of +2", "Loss of a proton from V(IV) with n × ammonia, at a net charge of +2", "Loss of a proton from V(IV) with 1 × ammonia, at a net charge of q"], "method": {"solvent": "There are two models of the water, both inside a continuum. The fuller one gives each solute 12 explicit outer waters, beyond any that are bound to its centre. The other has no outer waters. The continuum has no hydrogen bonds, and hydrates small or highly charged ions too weakly, so without outer waters a reaction that neutralises charge is often too favourable by many powers of ten.", "structures": "The learned potential OrbMol-v2, with a cheap continuum and corrections from DFT, searched the number of bound waters, the donors, the protons' places, the shape and the conformation. The lowest forms were then relaxed in B3LYP-D4 by PySCF, in C-PCM water with SMD's radii, with def2-SVP on H to F, def2-TZVP on heavier atoms (less the main groups' f functions), and diffuse functions on N, chalcogens and halogens. They were ranked by their free energy in ωB97M-V, the main method, less 8 kJ/mol for each bound water, which is our estimate of its gain from outer waters. The lowest was given outer waters, as were any close second and any likely form with one or two more bound waters, which may last only among outer ones. The lowest of those was then taken, by that method and the potential's vibrations, or by DFT's own where those were in doubt. It's used in every method. The model with no outer waters uses the form from which that cluster was begun, which needn't be its own lowest. Except under its clusters, a species is described below as it is with no outer waters.", "outer_waters": "The learned potential searched about 250 arrangements of the outer waters on that form, and B3LYP-D4 relaxed the whole of the likeliest cluster in which the solute keeps its protons and ligands. Its vibrations are from one-sided differences of DFT's forces, less the potential's estimate of their anharmonic error. A solute X has the chemical potential of X(H₂O)₁₂, less that of (H₂O)₁₂ at a twelfth of the liquid's concentration. One minimum so stands for the liquid's many arrangements. Bound waters may come off as it relaxes, which leaves more than 12 outer ones, and those further ones are subtracted at water's own chemical potential. The solute's conformation isn't searched again among the waters, so it may keep an inner hydrogen bond that they would really open. A free ligand, or an ion with only water's ligands, usually has the mean of two or three independent searches. Any CCSD(T) value with outer waters is ωB97M-V's, plus what CCSD(T) changes in the reaction without them, in which each proton is for this counted as H₃O⁺ less H₂O. There is none if a species has another form among the waters.", "free_energies": "All methods share the terms for nuclear motion: a rigid rotor with B3LYP-D4's unscaled harmonic vibrations, from differences of its forces, with Grimme's free-rotor entropy for modes under about 100 cm⁻¹. Small imaginary wavenumbers, which waters' nearly free turns often give, count as real. The terms include the spin's multiplicity and the symmetry number, which for a complex and its clusters is that of its donors on the nearest ideal polyhedron, halved if it's chiral and its ligand isn't. A linear complex has the whole molecule's, if that is larger. Other forms, conformers and orbital degeneracy aren't counted. Solutes are at 1 mol/L, and water is the pure liquid.", "energies": "Final energies are single points by PySCF, in the def2-TZVPD basis with density fitting, in SMD's continuum of water at 25 °C, with SMD18's radii for Br and I and at least 2 Å for each metal. Elements past Kr have def2's scalar-relativistic core potentials, and there is no other relativity, no spin–orbit coupling and no counterpoise correction. The second continuum is C-PCM, with 1.2 times the van der Waals radii (1.32 Å for H, and at least 2.4 Å for metals) and no surface tensions. The values in a vacuum are on the same structures. There most ions with two or more negative charges don't bind their last electrons, which only the basis holds in. Open shells are unrestricted. Several fillings of the centre's open shell were tried where its levels lie close.", "water": "With outer waters, a water molecule's chemical potential is the step from (H₂O)₁₂ to (H₂O)₁₃, by the means of about 16 searches of each. Without them, it's that of one molecule in the continuum, at 55.34 mol/L.", "protons": "With outer waters, the proton's chemical potential is calculated, as the step from (H₂O)₁₂ to H⁺(H₂O)₁₂. Without them it isn't calculated: its hydration free energy is −1112.5 kJ/mol, which Tissandier and colleagues derived from measurements (as given by Kelly, Cramer and Truhlar, J. Phys. Chem. B 111, 408).", "properties": "Charges, spins and Wiberg's bond orders are of ωB97M-V's orbitals in SMD, in intrinsic atomic orbitals that are built on the free atoms' Hartree–Fock orbitals. The frontier levels are that calculation's too, where the lowest empty one is often a diffuse state, and the dipole is about the centre of mass.", "tests": "Of 464 species that were searched again with twice the starts, 13 came out over 14 kJ/mol lower with outer waters, which is 2.5 powers of ten in a constant, and 13 as much higher. The largest fall was 25 kJ/mol. Of 925 searches of outer waters on ions that had several, 1 ended over 25 kJ/mol above their middle one, or the lower of two. Such a stray is left out, but wouldn't be noticed in a complex with a ligand, which nearly always has only one. In 189 reactions with no outer waters, ωB97M-V/def2-QZVPPD was 2.9 kJ/mol from the main method on average (4.2% of their free energies' mean size). In 189 reactions with no outer waters, ωB97M-V by Psi4 was 0.9 kJ/mol from the main method on average (1.3% of their free energies' mean size).", "runs": "The runs below include those on rival forms, whose warnings needn't apply to the forms that are used."}, "results": [{"model": "with 12 outer waters", "equation": "[VO(NH₃)(H₂O)₄]²⁺ ⇌ [VO(NH₃)(OH)(H₂O)₃]⁺ + H⁺", "known_error": "Against 183 pKa values of complexes and oxoacids that were measured, or follow from measured constants, ωB97M-V's values with 12 outer waters were 1.6 powers of ten off on average (26% of their mean size), with a mean error of −0.3. The other methods' average misses were: PBE0-D3(BJ) 2.2, r²SCAN-D4 2.6, CCSD(T) 2.1 (on 81). Between like-charged cases that differ only in the ion or the ligand, the 1548 changes were off by 55% of their measured mean size, and 90% of the 1221 of a power of ten or more had the right sign. Within one oxidation state, the 563 changes were off by 80% of their measured mean size, and 85% of the 362 of a power of ten or more had the right sign. The check of ωB97M-V, whose marks were 2 powers of ten, 50% and 85%, was missed. For the 27 with this case's charges, the mean error was −0.4, with a standard deviation of 1.6. Too few have this ion or this ligand to give an error for those.", "scatter": "Independent searches of one solute's outer waters scatter by about 6 kJ/mol, which here is a standard deviation of about 1.4 in the value.", "pKa": {"ωB97M-V": 5.2, "PBE0-D3(BJ)": 3.8, "r²SCAN-D4": 2.7}, "agreement": "The 3 methods agree in sign, and span 2.5, or 48% of ωB97M-V's value. They share the structures and the model of the water, whose errors aren't in that spread."}, {"model": "with no outer waters", "equation": "[VO(NH₃)(H₂O)₄]²⁺ ⇌ [VO(NH₃)(OH)(H₂O)₃]⁺ + H⁺", "known_error": "Against 184 pKa values of complexes and oxoacids that were measured, or follow from measured constants, ωB97M-V's values with no outer waters were 3.7 powers of ten off on average (61% of their mean size), with a mean error of −1.6. The other methods' average misses were: PBE0-D3(BJ) 3.7, r²SCAN-D4 3.6, LC-ωPBE-D3(BJ) 3.8, CCSD(T) 4.3 (on 98). Between like-charged cases that differ only in the ion or the ligand, the 1583 changes were off by 91% of their measured mean size, and 87% of the 1256 of a power of ten or more had the right sign. Within one oxidation state, the 564 changes were off by 118% of their measured mean size, and 85% of the 363 of a power of ten or more had the right sign. The check of ωB97M-V, whose marks were 2 powers of ten, 50% and 85%, was missed. For the 27 with this case's charges, the mean error was −3.1, with a standard deviation of 2.6. Too few have this ion or this ligand to give an error for those.", "pKa": {"ωB97M-V": -1.0, "PBE0-D3(BJ)": 1.0, "r²SCAN-D4": -0.8, "LC-ωPBE-D3(BJ)": 2.0}, "agreement": "The 4 methods differ in sign, and span 3.0, or 300% of ωB97M-V's value. They share the structures and the model of the water, whose errors aren't in that spread.", "in_another_continuum": {"ωB97M-V in C-PCM": -4.1}}], "free_energy's_parts_kJ_per_mol": {"ωB97M-V energy in a vacuum": 565.0, "ωB97M-V SMD solvation": 594.0, "the protons' cited hydration": -1112.5, "B3LYP-D4 nuclear motion, with spin and symmetry": -52.0, "total with no outer waters": -5.6, "ωB97M-V change to the model with outer waters": 35.1, "total with 12 outer waters": 29.5}, "species": [{"species": "[VO(NH₃)(H₂O)₄]²⁺", "spin": "doublet", "spins_tried": ["doublet"], "ωB97M-V_⟨S²⟩": 0.769, "coordination_number": 6, "shape": "octahedral", "opposite_each_other": ["H₂O and H₂O", "H₂O and NH₃", "H₂O and O"], "bonds_to_the_centre": [{"donor": "NH₃", "B3LYP-D4_lengths_Å": [2.1], "ωB97M-V_bond_orders": [0.43]}, {"donor": "O", "B3LYP-D4_lengths_Å": [1.575], "ωB97M-V_bond_orders": [2.17]}, {"donor": "H₂O", "B3LYP-D4_lengths_Å": [2.064, 2.067, 2.07, 2.243], "ωB97M-V_bond_orders": [0.34, 0.34, 0.32, 0.17]}], "ωB97M-V_charges_e": {"V": 1.43, "NH₃": 0.28, "H₂O, on average": 0.18, "O": -0.45}, "ωB97M-V_spin_on_the_centre": 1.16, "most_positive_proton": {"on": "O", "ωB97M-V_charge_e": 0.453, "B3LYP-D4_bond_length_Å": 0.973}, "ωB97M-V_levels_eV": {"highest filled": -10.736, "lowest empty": -0.104}, "ωB97M-V_dipole_D": 10.93, "ωB97M-V_SMD_solvation_energy_kJ_per_mol": -959.9, "B3LYP-D4_zero_point_energy_kJ_per_mol": 373.0, "symmetry_number": 1, "searched": {"relaxations by the learned potential": 132, "constitutions ranked by DFT": 7, "forms that DFT began to relax": 7}, "B3LYP-D4_harmonic_wavenumbers_cm⁻¹": "61 102 108 125 134 142 146 163 179 185 203 231 235 239 258 302 352 384 423 429 450 475 487 592 656 674 680 697 718 1063 1272 1573 1574 1577 1581 1586 1616 3441 3546 3551 3724 3725 3728 3751 3797 3799 3802 3826", "B3LYP-D4_atoms_Å": "V 0.000 0.000 0.000; N -0.606 -0.686 1.890; H -1.027 -1.619 1.838; H 0.157 -0.739 2.573; H -1.315 -0.063 2.288; O 0.135 -1.928 -0.733; O 1.150 0.575 -1.622; O 2.039 -0.468 0.807; O 0.412 1.859 0.798; O -1.445 0.304 -0.547; H 1.123 1.905 1.461; H 0.757 -2.535 -0.294; H 2.781 -0.487 0.181; H 2.234 -1.150 1.471; H -0.696 -2.418 -0.851; H 1.668 -0.102 -2.090; H 1.720 1.358 -1.534; H -0.334 2.372 1.152", "its_clusters_with_outer_waters": [{"hydrogen_bonds_given_to_the_outer_waters": 9, "hydrogen_bonds_taken_from_them": 2, "ωB97M-V_charge_on_them_e": 0.62, "B3LYP-D4_bonds_to_the_centre_Å": {"NH₃": [2.121], "O": [1.587], "H₂O": [2.022, 2.054, 2.055, 2.257]}, "ωB97M-V_chemical_potential_less_that_with_no_outer_waters_kJ_per_mol": -39.9}], "the_first_cluster's_B3LYP-D4_atoms_Å": "V 0.000 0.000 0.000; N -0.736 -0.408 1.947; H -0.820 -1.414 2.135; H -0.128 -0.013 2.670; H -1.662 0.005 2.082; O 0.094 -2.010 -0.408; O 1.276 0.329 -1.533; O 1.919 -0.397 1.119; O 0.306 1.944 0.592; O -1.410 0.267 -0.678; H 1.200 2.164 0.957; H 1.004 -2.386 -0.596; H 2.656 -0.679 0.532; H 1.991 -1.003 1.902; H -0.291 -2.603 0.305; H 1.391 -0.337 -2.276; H 2.145 0.793 -1.390; H 0.126 2.598 -0.142; O 2.850 2.150 1.479; H 3.188 2.547 2.296; H 2.719 1.192 1.655; O 2.471 -3.131 -0.757; H 3.172 -2.435 -0.686; H 2.635 -3.606 -1.586; O 1.880 -4.321 1.688; H 2.283 -5.205 1.866; H 2.179 -4.039 0.793; O -0.240 3.600 -1.416; H 0.072 3.192 -2.240; H 0.215 4.457 -1.379; O 2.955 -6.774 2.301; H 3.921 -6.811 2.220; H 2.636 -7.494 1.734; O 3.658 1.488 -1.060; H 4.023 2.149 -1.668; H 3.537 1.938 -0.194; O 5.077 -1.409 2.301; H 5.358 -0.601 2.756; H 4.203 -1.634 2.694; O -0.946 -2.484 -2.966; H -1.052 -3.436 -3.112; H -0.731 -2.393 -2.011; O 1.481 -1.357 -3.553; H 0.627 -1.850 -3.460; H 2.172 -2.019 -3.392; O 2.485 -2.112 3.094; H 2.095 -2.107 3.981; H 2.267 -2.994 2.692; O -0.695 -3.496 1.624; H -1.348 -4.193 1.462; H 0.177 -3.953 1.731; O 4.231 -1.134 -0.296; H 4.666 -1.148 0.591; H 4.266 -0.214 -0.632"}, {"species": "[VO(NH₃)(OH)(H₂O)₃]⁺", "spin": "doublet", "spins_tried": ["doublet"], "ωB97M-V_⟨S²⟩": 0.764, "coordination_number": 6, "shape": "distorted octahedral", "opposite_each_other": ["H₂O and NH₃", "H₂O and O", "H₂O and OH"], "bonds_to_the_centre": [{"donor": "NH₃", "B3LYP-D4_lengths_Å": [2.115], "ωB97M-V_bond_orders": [0.41]}, {"donor": "O", "B3LYP-D4_lengths_Å": [1.599], "ωB97M-V_bond_orders": [2.01]}, {"donor": "OH", "B3LYP-D4_lengths_Å": [1.871], "ωB97M-V_bond_orders": [0.71]}, {"donor": "H₂O", "B3LYP-D4_lengths_Å": [2.105, 2.156, 2.303], "ωB97M-V_bond_orders": [0.29, 0.25, 0.16]}], "ωB97M-V_charges_e": {"V": 1.41, "NH₃": 0.26, "H₂O, on average": 0.15, "O": -0.58, "OH": -0.52}, "ωB97M-V_spin_on_the_centre": 1.12, "most_positive_proton": {"on": "O", "ωB97M-V_charge_e": 0.442, "B3LYP-D4_bond_length_Å": 0.971}, "ωB97M-V_levels_eV": {"highest filled": -9.831, "lowest empty": 0.482}, "ωB97M-V_dipole_D": 11.53, "ωB97M-V_SMD_solvation_energy_kJ_per_mol": -366.0, "B3LYP-D4_zero_point_energy_kJ_per_mol": 339.3, "symmetry_number": 0.5, "searched": {"relaxations by the learned potential": 132, "constitutions ranked by DFT": 7, "forms that DFT began to relax": 7}, "other_forms": [{"form": "[VO(NH₃)(OH)(H₂O)₂]⁺", "spin": "doublet", "shape": "trigonal bipyramidal", "donors": {"NH₃": 1, "H₂O": 2, "O": 1, "OH": 1}, "free_energy_above_it_with_no_outer_waters_kJ_per_mol": {"ωB97M-V": 0.9, "PBE0-D3(BJ)": -3.5, "r²SCAN-D4": 2.1, "LC-ωPBE-D3(BJ)": -3.4}}], "B3LYP-D4_harmonic_wavenumbers_cm⁻¹": "61 99 117 130 144 152 162 184 192 206 226 231 250 262 286 334 361 377 430 437 453 528 575 627 636 651 657 744 1005 1242 1574 1578 1581 1582 1594 3446 3554 3559 3735 3747 3756 3795 3809 3820 3833", "B3LYP-D4_atoms_Å": "V 0.000 0.000 0.000; N 1.921 0.270 0.842; H 2.663 0.166 0.144; H 2.025 1.204 1.249; H 2.116 -0.403 1.589; O -0.719 1.657 1.178; O -2.006 -0.541 -0.337; O 0.244 0.936 -1.273; O 0.400 -1.766 -0.471; O -0.477 -0.834 2.093; H -1.496 1.511 1.743; H -0.913 2.454 0.659; H -2.160 -1.493 -0.462; H -2.660 -0.244 0.317; H 1.332 -2.031 -0.479; H -0.180 -1.752 2.200; H -0.164 -0.366 2.883", "its_clusters_with_outer_waters": [{"hydrogen_bonds_given_to_the_outer_waters": 7, "hydrogen_bonds_taken_from_them": 3, "ωB97M-V_charge_on_them_e": 0.3, "B3LYP-D4_bonds_to_the_centre_Å": {"NH₃": [2.127], "O": [1.602], "OH": [1.897], "H₂O": [2.068, 2.133, 2.339]}, "ωB97M-V_chemical_potential_less_that_with_no_outer_waters_kJ_per_mol": -11.9}], "the_first_cluster's_B3LYP-D4_atoms_Å": "V 0.000 0.000 0.000; N 1.978 0.621 0.472; H 2.655 0.241 -0.194; H 2.062 1.640 0.438; H 2.287 0.327 1.401; O -0.634 1.924 0.668; O -1.980 -0.588 0.100; O 0.081 0.446 -1.536; O 0.553 -1.815 0.031; O -0.189 -0.221 2.320; H -1.561 1.923 1.016; H -0.625 2.577 -0.087; H -2.291 -1.507 0.343; H -2.575 0.050 0.558; H 1.507 -1.953 0.223; H -0.077 -1.156 2.621; H 0.491 0.273 2.847; O 3.248 -2.194 0.820; H 3.138 -1.933 1.768; H 3.500 -3.129 0.846; O 1.665 1.093 3.836; H 1.633 1.929 3.304; H 1.069 1.272 4.597; O 2.754 -1.500 3.447; H 2.486 -0.566 3.575; H 1.909 -1.997 3.509; O -0.411 1.776 5.592; H -1.151 1.324 5.118; H -0.546 1.598 6.535; O -0.429 -3.976 1.079; H -0.043 -3.170 0.600; H -0.037 -4.762 0.671; O 1.163 3.341 2.364; H 0.637 3.777 3.076; H 0.500 2.892 1.799; O 0.245 -2.733 3.375; H -0.299 -2.984 4.136; H 0.009 -3.356 2.643; O -2.255 0.574 3.928; H -2.714 -0.196 4.298; H -1.545 0.204 3.342; O -0.497 3.663 -1.355; H -0.585 3.176 -2.190; H -1.211 4.321 -1.378; O -3.159 1.447 1.510; H -3.953 1.995 1.416; H -3.066 1.225 2.467; O -2.912 -3.009 0.689; H -3.397 -3.006 1.528; H -2.080 -3.515 0.869; O -0.205 4.330 4.564; H -0.349 3.458 5.004; H -1.094 4.685 4.410"}], "run_times": ["a search by a learned potential (OrbMol-v2, with a cheap continuum), with single points and forces by B3LYP-D4 in C-PCM water in PySCF, 2 runs (17 to 18 atoms): 253 to 255 s each on 8 vCPUs (AMD EPYC).", "relaxation of the likeliest forms by B3LYP-D4 in C-PCM water, in PySCF, 3 runs (17 to 18 atoms): 265 to 722 s each on 8 vCPUs (AMD EPYC).", "a search by a learned potential (OrbMol-v2, with a cheap continuum), with single points by B3LYP-D4 in C-PCM water in PySCF (3 atoms): 18 s on 8 vCPUs (AMD EPYC).", "relaxation of the likeliest forms by B3LYP-D4 in C-PCM water, in PySCF (3 atoms): 17 s on 4 vCPUs (AMD EPYC).", "vibrations by B3LYP-D4 in C-PCM water, in PySCF (3 atoms): 5 s on 4 vCPUs (AMD EPYC).", "def2-TZVPD single points in PySCF, in four functionals in SMD water, and in ωB97M-V also in C-PCM and a vacuum, 10 runs (3 to 18 atoms): 11 to 621 s each on 4 vCPUs (AMD EPYC, Intel Xeon).", "vibrations by B3LYP-D4 in C-PCM water, in PySCF, 4 runs (14 to 18 atoms): 169 to 384 s each on 16 vCPUs (AMD EPYC).", "a search of outer waters by a learned potential (OrbMol-v2, with a cheap continuum), 2 runs (53 to 54 atoms): 1,030 to 1,090 s each on 32 vCPUs (AMD EPYC).", "relaxation with outer waters by B3LYP-D4 in C-PCM water, in PySCF, 2 runs (53 to 54 atoms): 1,134 to 1,620 s each on 16 vCPUs (AMD EPYC).", "vibrations with outer waters by B3LYP-D4 in C-PCM water, in PySCF, 6 runs (53 to 54 atoms): 1,820 to 2,205 s each on 32 vCPUs (AMD EPYC, Intel Xeon).", "def2-TZVPD single points in PySCF, in three functionals in SMD water, 2 runs (53 to 54 atoms): 1,638 to 1,769 s each on 16 vCPUs (AMD EPYC, Intel Xeon)."]}